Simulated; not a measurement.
{"formula": "MnCoGe", "space_group": "P-62m", "property": "magnetic moments under pressure", "method": {"name": "r²SCAN, from cells of slightly less and more volume with the shape and atoms relaxed, at 0 K", "program": "dft", "known_error": "In our tests of r²SCAN on three strongly magnetic metals, the net moment's fall with pressure was within 12% of the measured one in two of them, but three times too small in YFe₂, and in 29 crystals whose d ln m/d ln V was 1 or more, another meta-GGA found no magnetic order in half, and typically differed by a factor of two in the rest."}, "notes": ["r²SCAN can give V, Cr or Mn moments that are too large, or that the real metal lacks, and may then make it far too soft. In one test, on ten metals in which a third or more of the atoms were of those elements and had at least 1 μB, three bulk moduli were 24 to 43% below the measured ones, and the rest within 18%.", "The remaining notes are on the crystal's structure and ground state.", "r²SCAN can give a metal moments that are too large, or that the real one lacks, and can choose the wrong order.", "r²SCAN's large moments on Mn made several metals' volumes over 5% too large in our tests."], "values": {"log_moment_slope_with_log_volume": 0.46, "hydrostatic_bulk_modulus_GPa": 139}, "structure": {"cell": {"a": 6.469, "c": 3.261}, "sites": [["Mn", "3f", 0.4007, 0, 0], ["Co", "3g", 0.74, 0, 0.5], ["Ge", "1a", 0, 0, 0], ["Ge", "2d", "1/3", "2/3", 0.5]], "relaxed_in": "r²SCAN", "starting_structure": "a calculated one from the Alexandria database"}, "ground_state": {"method": "r²SCAN", "program": "dft", "energy_above_hull_meV_per_atom": 0, "magnetic_order": "ferromagnetic"}, "notes_on_the_results": {"notes": ["With 2% less and more volume (steps of 0.02 in ln V), and the shape and atoms relaxed, in the same magnetic order, the pressure changes by +2.95 and −2.62 GPa, which is a bulk modulus of 139 GPa. Each 1% of volume changes a by 0.19% and c by 0.61%.", "The integral of the spin density's size, which is 1.79 μB per atom, changes by −0.89% when squeezed and by +0.97% when stretched, so d ln m/d ln V is 0.46. The net moment changes by −0.019 and +0.025 μB per formula unit."]}, "run_times": {"this_property": ["r²SCAN relaxation in a fixed cell, 5 runs (9 atoms, 960 k-points, spin-polarised): from 21 s (1 step) to 37 s (4 steps) on 16 vCPUs (AMD EPYC), summing to 2.3 min."]}}